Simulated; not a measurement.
{"formula": "La8P3NSe4", "space_group": "R-3m", "property": "relaxed structure and formation energy", "method": {"name": "r²SCAN+rVV10", "program": "dft"}, "notes": ["A learned potential took the relaxation's first steps, and DFT finished it. No distortion of lower symmetry was looked for, except any that an order of spins or orbitals brings, so the crystal may be unstable against one.", "The hull is built from a list of measured and predicted phases of these elements, in the same method. Most of those were relaxed by a learned potential and then loosely by DFT, which in a few left the potential's cell as it was.", "The states at the Fermi level are averaged over about 0.1 eV.", "A label such as La1 counts that element's sites, in the structure's order.", "Our list of phases has no other structure of this formula, so none was compared."], "structure": {"cell": {"a": 8.383, "c": 21.043}, "sites": [["La", "6c", 0, 0, 0.2449], ["La", "18h", 0.1577, 0.8423, 0.5739], ["P", "9d", 0.5, 0, 0.5], ["N", "3b", 0, 0, 0.5], ["Se", "3a", 0, 0, 0], ["Se", "9e", 0.5, 0, 0]], "relaxed_in": "r²SCAN+rVV10", "before_relaxation": {"source": "a calculated one from the Alexandria database", "space_group": "R-3m", "cell": {"a": 8.399, "c": 21.147}, "sites": [["La", "6c", 0, 0, 0.2447], ["La", "18h", 0.1579, 0.8421, 0.5737], ["P", "9d", 0.5, 0, 0.5], ["N", "3b", 0, 0, 0.5], ["Se", "3a", 0, 0, 0], ["Se", "9e", 0.5, 0, 0]]}}, "values": {"formation_energy_eV_per_atom": -2.037, "energy_above_hull_meV_per_atom": 45, "cohesive_energy_eV_per_atom": 5.79, "band_gap_eV": 0.0, "states_at_fermi_level_per_eV_per_atom": 0.36, "unenhanced_sommerfeld_coefficient_mJ_per_K2_per_mol_of_atoms": 0.84, "density_g_per_cm3": 5.97, "volume_Å3_per_atom": 26.68, "magnetic_order": "none", "dimensions_of_bonding": 3, "is_polar": false, "nearest_neighbours_Å": {"La–N": 2.77, "La–P": 2.93, "La–Se": 3.05}, "neighbours": {"La1": "3 P at 2.93 Å and 3 Se at 3.05 Å [LaP₃Se₃ octahedron]", "La2": "1 N at 2.77 Å, 2 P at 2.93 Å, 3 Se (2 at 3.06 and 1 at 3.21 Å) and 4 La (2 at 3.86 and 2 at 3.97 Å) [LaNP₂Se₃ octahedron, angles 84 to 95°]", "P": "6 La at 2.93 Å", "N": "6 La at 2.77 Å", "Se1": "6 La at 3.21 Å", "Se2": "6 La (2 at 3.05 and 4 at 3.06 Å)"}, "lowest_mixture_of_other_formulas": [{"formula": "La2PSe", "space_group": "R-3m", "share_of_atoms": 0.625, "formation_energy_eV_per_atom": -2.127, "structure_is_from": "Alexandria"}, {"formula": "La3N2Se", "space_group": "P-3m1", "share_of_atoms": 0.188, "formation_energy_eV_per_atom": -1.829, "structure_is_from": "OQMD"}, {"formula": "La3PSe2", "space_group": "C2/m", "share_of_atoms": 0.188, "formation_energy_eV_per_atom": -2.187, "structure_is_by_analogy": true}], "energy_above_that_mixture_meV_per_atom": 45}, "notes_on_the_results": {"notes": ["Through its 3 P and 3 Se, La1 shares edges with 12 La, and corners with 6 La (La–P/Se–La 180°). Through its 2 P, 1 N and 3 Se, La2 shares edges with 12 La, and corners with 6 La (La–N/P/Se–La 180°).", "The formation energy is relative to double hcp La, black P (measured enthalpies usually start from red P or else from white P, which lies higher), N₂ molecules and trigonal Se.", "No lower state came from starting with parallel spins."], "on_the_method": {"known_error": "On compounds with a large volume per atom in our tests, it missed measured formation enthalpies by 0.06 eV per atom and volumes by 1.7% on average. Its competing phases and elements may have used any of our builds. Put on one zero, their energies agreed within 0.13 meV per atom in nine of ten, but about one magnetic run in fifty ended in another state."}}, "run_times": {"relaxation_and_ground_state": ["The learned potential PET-MAD, first guess at the structure, which DFT may not use (16 atoms): 11 s on 4 vCPUs (AMD EPYC).", "r²SCAN+rVV10 single point, 2 runs (16 atoms): 15 s (108 k-points, light settings) and 24 s (3×3×3 k-mesh, spin-polarised) on 4 vCPUs (AMD EPYC).", "r²SCAN+rVV10 single point, 3 runs (16 atoms): from 12 s (108 k-points, spin-polarised, light settings) to 21 s (8×8×8 k-mesh) on 16 vCPUs (AMD EPYC), summing to 46 s.", "r²SCAN+rVV10 relaxation (16 atoms, 98 k-points, 4 steps): 13 s on 16 vCPUs (AMD EPYC).", "r²SCAN+rVV10 single point with band energies (16 atoms, 5×5×5 k-mesh, bands at 65 k-points): 20 s on 16 vCPUs (AMD EPYC).", "Together these used 24 vCPU-minutes."]}}